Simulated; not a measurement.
{"material": "amorphous Ta₅₇Ti₄₃ oxide", "nominal_atomic_percent": {"O": 69.56, "Ta": 17.35, "Ti": 13.09}, "how_its_cells_were_made": "The learned potential PET-MAD-S 1.6 cooled 6 melts of about 101 atoms (starting temperature 4100 to 4300 K) at 90 to 94 K/ps, with its pressure corrected to DFT's, to 45% of their starting temperature, and then to 300 K in a few ps. VASP, in r²SCAN+rVV10 without spin, then relaxed each glass's atoms and volume at 0 K. Springs kept the hot anions from pairing. So fast a quench leaves more disorder than a real glass has, and the composition may really crystallise or unmix.", "cell": "Number 3 of 6. One cell's values scatter about the glass's.", "atoms_in_the_cell": {"O": 68, "Ta": 16, "Ti": 14}, "structure": {"method": "A learned potential's quench, last relaxed in r²SCAN+rVV10 by our DFT code.", "cubic_cell_side_angstrom": 10.61, "positions_angstrom": {"O": [[10.41, 9.97, 7.14], [8.0, 2.78, 0.84], [5.64, 0.74, 9.0], [6.17, 8.29, 9.04], [9.5, 8.11, 9.16], [1.66, 5.97, 2.04], [1.76, 8.12, 8.01], [3.51, 0.65, 10.41], [9.56, 0.82, 10.13], [5.34, 5.02, 7.52], [9.94, 10.54, 4.74], [10.02, 1.47, 2.3], [7.24, 2.95, 9.0], [6.45, 0.46, 6.3], [4.74, 3.02, 10.34], [9.9, 2.21, 5.41], [6.96, 3.23, 6.2], [4.54, 1.42, 4.25], [2.11, 4.48, 10.18], [8.27, 9.74, 2.41], [8.08, 10.22, 8.42], [4.32, 9.68, 7.82], [9.04, 4.51, 7.33], [9.85, 7.36, 6.63], [8.24, 5.51, 5.13], [1.89, 1.93, 4.86], [9.19, 5.74, 10.06], [3.91, 6.7, 9.95], [5.39, 6.16, 5.12], [1.47, 6.97, 10.51], [0.52, 5.69, 8.43], [6.59, 8.52, 6.44], [0.4, 7.78, 3.94], [8.65, 3.36, 3.72], [2.96, 4.87, 4.28], [2.53, 2.41, 8.87], [0.17, 5.08, 4.2], [7.22, 7.61, 1.0], [7.33, 1.31, 3.59], [0.89, 9.81, 10.15], [5.61, 3.84, 3.53], [8.55, 8.22, 4.56], [2.37, 0.16, 7.18], [10.36, 3.31, 9.52], [3.1, 7.58, 3.18], [0.7, 4.1, 6.42], [4.02, 7.11, 7.45], [4.5, 1.87, 7.16], [5.28, 9.65, 2.55], [7.11, 5.01, 2.0], [3.09, 8.86, 1.09], [6.96, 0.2, 0.38], [1.32, 1.78, 0.59], [6.51, 5.49, 9.77], [7.45, 6.36, 7.53], [6.7, 7.21, 3.48], [4.09, 9.23, 5.1], [4.28, 3.57, 5.62], [2.48, 6.87, 5.63], [9.48, 6.74, 1.82], [10.4, 4.13, 1.37], [0.51, 1.84, 7.55], [2.34, 0.05, 2.7], [4.48, 5.98, 1.79], [1.53, 9.44, 5.42], [3.09, 3.0, 2.13], [2.74, 4.91, 7.69], [5.89, 1.91, 1.75]], "Ta": [[6.32, 1.96, 10.38], [7.2, 7.05, 5.44], [7.13, 4.28, 7.71], [1.59, 6.29, 3.94], [2.97, 8.9, 6.66], [9.65, 4.14, 5.41], [3.29, 2.82, 3.99], [2.09, 10.59, 0.73], [2.31, 6.51, 8.79], [6.37, 9.88, 7.83], [1.09, 3.59, 8.24], [9.92, 2.37, 0.54], [10.28, 8.76, 5.39], [3.87, 5.39, 6.12], [3.62, 9.39, 3.3], [9.91, 9.91, 8.95]], "Ti": [[7.1, 3.16, 2.65], [5.49, 6.71, 8.77], [7.67, 5.98, 0.49], [2.93, 3.0, 0.19], [6.69, 0.15, 2.13], [9.17, 1.41, 3.85], [8.23, 7.97, 2.55], [3.04, 7.02, 1.13], [0.08, 5.76, 0.81], [5.63, 5.65, 3.07], [3.68, 0.93, 8.37], [0.8, 0.9, 6.08], [9.42, 6.48, 8.21], [5.61, 1.94, 5.74]]}}, "density": {"method": "The volume that VASP's r²SCAN+rVV10 gave after the learned potential's quench.", "known_error": "It was 4% from the measured density (root mean square) in 45 oxide glasses and dense films.", "g_per_cm3": 6.47}, "thermal_conductivity": {"method": "Calculated by the harmonic theory of Allen and Feldman, in r²SCAN+rVV10 without spin, by our plane-wave PAW DFT code. That relaxed the cell's atoms again at its volume, to 0.003 eV/Å, and found its force constants by perturbation theory, at 500 eV and Γ. They were interpolated to 4×4×4 wavevectors, with the long-ranged forces of the Born charges. A mode's diffusivity sums its couplings to the others by the heat flux, and we gave that sum's delta function a Gaussian's standard deviation of 1.2 meV, which is four spacings of the lower half of the modes. The modes have Bose–Einstein statistics, and the structure is frozen at every temperature. Anharmonicity, the long free paths of sound waves, any electrons' heat and a film's interfaces are left out.", "known_error": "It usually reads low, and it failed its check on films. For about 55 bulk oxide glasses at room temperature, it gave a median 0.8 of the measured value, and 0.65 to 1.1 for eight in ten. About a quarter of those were measured as diffusivities, which we multiplied by our own heat capacities. For 19 oxide and nitride films the median was 0.8 too, but that range was 0.5 to 1.6, and it predicted the changes between one laboratory's films no better than assuming none. In–Zn and In–Ga–Zn oxides read 0.45 to 0.75, and no oxide of Hf or Zr could be checked. Other temperatures are nearly unchecked, and the cold values can be much lower still, as Si₃N₄'s was at 100 K.", "at_300_k_w_per_m_k": 0.898, "along_x_y_and_z_at_300_k_w_per_m_k": [0.879, 0.893, 0.922], "by_temperature_w_per_m_k": {"100 K": 0.423, "150 K": 0.601, "200 K": 0.732, "250 K": 0.828, "300 K": 0.898, "400 K": 0.989, "500 K": 1.04, "600 K": 1.07}}, "dielectric_response": {"method": "Perturbation theory in r²SCAN+rVV10 by our DFT code, on a shifted 2×2×2 mesh, with the ions' part from the harmonic modes at Γ. One soft mode can dominate that part in a cell.", "known_error": "These weren't themselves checked against measurements. In 356 oxide cells both constants were a median 2% above those of a method in VASP, whose static constant erred by about 25% against measured oxides. That one was 1.6 to 1.8 times too high for five of nine films with much La or Zr, and only 0.4 to 0.6 of the four highest measured constants, those of Nb₂O₅, SrTa₂O₆, LaLuO₃ and a bismuth borate.", "electronic_dielectric_constant": 5.08, "static_dielectric_constant": 25.1, "mean_born_charges_e": {"O": -2.61, "Ta": 6.57, "Ti": 5.17}}, "run_times": ["r²SCAN+rVV10 relaxation, perturbation theory with a field and Allen–Feldman sums in our DFT code (98 atoms): 545 s on 16 vCPUs (AMD EPYC)."]}